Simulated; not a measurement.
{"formula": "Tl3PS4", "space_group": "Pnma", "property": "surface energy and band edges", "of": {"face": "(0 1 1)", "termination": "S, with Tl at 0.54 Å beneath it as cut"}, "method": {"name": "r²SCAN+rVV10 on a slab, with HSE06 for the band edges that are marked so", "program": "dft", "known_error": "In our tests on ten faces, ionisation energies were on average 0.4 eV off in HSE06 and 0.8 in r²SCAN, and up to 1.1 and 1.7 too low (MgO), and seven faces' affinities 0.3 and 0.4 eV off on average, and up to 0.9 and 1.2; the surface energy is untested."}, "notes": ["The slab is bare and stoichiometric. A learned potential (PET-OMat) chose its cut and starting positions, from which r²SCAN+rVV10 relaxed it, with its middle held. A reconstruction may have been missed.", "The remaining notes are on the crystal's structure and ground state.", "The gap in r²SCAN+rVV10 is typically 20 to 30% too narrow, by our tests.", "With spin–orbit coupling a gap in r²SCAN+rVV10 is usually too narrow, so it needn't be nearer the real one than the gap without."], "caution": "The crystal's structure or ground state is in some doubt; see the notes after the results.", "structure": {"cell": {"a": 8.758, "b": 10.754, "c": 8.992}, "sites": [["Tl", "4c", 0.1172, 0.25, 0.1114], ["Tl", "8d", 0.0571, 0.5474, 0.3029], ["P", "4c", 0.2222, 0.25, 0.5284], ["S", "4c", 0.0068, 0.25, 0.4396], ["S", "4c", 0.2003, 0.25, 0.7576], ["S", "8d", 0.161, 0.5939, 0.9659]], "relaxed_in": "r²SCAN+rVV10", "starting_structure": "a measured one from the Crystallography Open Database", "slab": {"atoms": 96, "thickness_A": 20.7, "surface_cell": {"a": 8.76, "b": 14.02, "gamma": 90.0}}}, "values": {"surface_energy_J_per_m2": 0.27, "ionisation_energy_eV": 5.52, "electron_affinity_eV": 3.32, "ionisation_energy_hse06_eV": 5.7, "electron_affinity_hse06_eV": 3.07, "gap_at_face_eV": 2.2, "tensile_surface_stress_averaged_over_directions_N_per_m": 0.1, "outer_atoms_move_out_from_slab_middle_A": {"S": -0.07}}, "ground_state": {"method": "r²SCAN+rVV10", "program": "dft", "energy_above_hull_meV_per_atom": 0, "magnetic_order": "none"}, "notes_on_the_results": {"notes": ["The cut breaks 13.0 Tl–S (3.11 to 3.45 Å) bonds per nm², besides 3.3 Tl–Tl (3.67 Å) contacts, for the two new faces together.", "The values leave out spin–orbit coupling, which takes the crystal's gap from 2.20 to 2.03 eV, and can move both band edges.", "Another cut of this face gives 0.34 J/m².", "The remaining notes are on the crystal's structure and ground state.", "The ground state's band edges weren't searched for again with spin–orbit coupling, so its gap with that may be too wide."]}, "run_times": {"this_property": ["The learned potential PET-OMat, first guess at the structure, which DFT may not use (32 atoms): 10 s on 4 vCPUs (Intel Xeon).", "The learned potential PET-OMat, screening and relaxations of candidate slabs, 3 runs (at most 128 atoms): from 3.0 min (1 face) to 13 min (15 faces) on 16 vCPUs (AMD EPYC), summing to 20 min.", "r²SCAN+rVV10 relaxation in a fixed cell, 10 runs (4 k-points, cell with vacuum): from 18 s (32 atoms, 8 steps) to 88 s (96 atoms, 7 steps) on 16 vCPUs (AMD EPYC), summing to 8.4 min.", "r²SCAN+rVV10 single point, 16 runs: from 6 s (32 atoms, 3×3×3 k-mesh) to 52 s (96 atoms, 6 k-points, cell with vacuum) on 16 vCPUs (AMD EPYC), summing to 5.9 min.", "r²SCAN+rVV10 single point, 2 runs (32 atoms): 24 s (18 k-points) and 27 s (4 k-points, cell with vacuum) on 4 vCPUs (AMD EPYC).", "r²SCAN+rVV10 single point with band energies, 6 runs: from 12 s (32 atoms, 3×3×3 k-mesh, bands at 1 k-point) to 2.1 min (96 atoms, 6 k-points, bands at 14 k-points, cell with vacuum) on 16 vCPUs (AMD EPYC), summing to 8.0 min.", "r²SCAN+rVV10 single point with band energies (32 atoms, 8 k-points, bands at 1 k-point): 23 s on 4 vCPUs (AMD EPYC).", "HSE06 single point with band energies (32 atoms, 8 k-points, bands at 3 k-points): 26 s on 32 vCPUs (AMD EPYC).", "HSE06 single point, 5 runs (cell with vacuum): from 51 s (32 atoms, 4 k-points) to 2.8 min (64 atoms, 4 k-points) on 16 vCPUs (AMD EPYC), summing to 8.9 min.", "Together these used 14 vCPU-hours.", "These runs were for 5 cuts of its faces together."]}}